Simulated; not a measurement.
{"formula": "LaCoPN", "space_group": "P4/nmm", "property": "band gap", "method": {"name": "HSE06, without phonons or spin–orbit coupling", "program": "dft", "known_error": "In our tests HSE06 left no gap in two magnets that are measured to have one of about 1 eV or more."}, "notes": ["The calculation keeps the crystal's symmetry, so it could miss a gap that needs orbitals or charges to order, or atoms to pair.", "The remaining notes are on the crystal's structure and ground state.", "r²SCAN can give a metal moments that are too large, or that the real one lacks, and can choose the wrong order."], "caution": "The crystal's structure or ground state is in some doubt; see the notes after the results.", "structure": {"origin_choice": 2, "cell": {"a": 3.798, "c": 8.029}, "sites": [["La", "2c", 0.25, 0.25, 0.3295], ["Co", "2a", 0.75, 0.25, 0], ["P", "2c", 0.25, 0.25, 0.8581], ["N", "2c", 0.25, 0.25, 0.6432]], "relaxed_in": "r²SCAN", "starting_structure": "a guess, made by putting other elements into another crystal's structure, and relaxing or resizing it with learned potentials"}, "values": {"band_gap_eV": 0.0, "sizes_of_the_largest_moments_within_atomic_spheres_μB": {"Co": 0.77}}, "ground_state": {"method": "r²SCAN", "program": "dft", "energy_above_hull_meV_per_atom": 0, "band_gap_eV": 0.0, "magnetic_order": "ferromagnetic", "kind_of_order_is_decided_in_this_method": false}, "notes_on_the_results": {"notes": ["Neither spin has a gap at the Fermi level in HSE06.", "The remaining notes are on the crystal's structure and ground state.", "The magnetic order is undecided, since the lowest states are too close to rank with confidence."]}, "run_times": {"this_property": ["HSE06 single point with band energies, 2 runs (8 atoms, 128 k-points, bands at 7 k-points, spin-polarised): 3.8 to 4.0 min each on 16 vCPUs (AMD EPYC).", "PBEsol+U single point, 2 runs (8 atoms, 32 k-points, spin-polarised): 6 s each on 4 vCPUs (AMD EPYC).", "PBEsol+U search for the lowest filling of the orbitals (8 atoms, 32 k-points, spin-polarised, light settings): 59 s on 4 vCPUs (AMD EPYC).", "Together these used 2.2 vCPU-hours."]}}